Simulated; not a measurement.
{"formula": "Sr3Fe3N5", "space_group": "P-1", "property": "band gap", "method": {"name": "HSE06, without phonons or spin–orbit coupling", "program": "dft", "known_error": "In our tests on 44 magnetic insulators of 3d metals, HSE06 missed the measured gap, mostly an edge of absorption, by 0.7 eV on average, and was usually too wide."}, "notes": ["HSE06 can open a false gap in a magnetic chalcogenide, pnictide or intermetallic compound of V, Cr, Fe, Co or Ni that is really a metal, or make a real gap far too wide: in one of our tests three times the measured one.", "Coordinates of k are in the reciprocal axes of the conventional cell.", "The remaining notes are on the crystal's structure and ground state.", "r²SCAN can choose the wrong magnetic order, or give one to a crystal that really has none."], "structure": {"cell": {"a": 5.724, "b": 7.235, "c": 8.735, "alpha": 108.83, "beta": 104.74, "gamma": 94.99}, "sites": [["Sr", "2i", 0.1593, 0.179, 0.2074], ["Sr", "2i", 0.1667, 0.3665, 0.8774], ["Sr", "2i", 0.3041, 0.9153, 0.6092], ["Fe", "2i", 0.1887, 0.4586, 0.575], ["Fe", "2i", 0.4077, 0.6237, 0.2972], ["Fe", "2i", 0.411, 0.8269, 0.9779], ["N", "2i", 0.1273, 0.5598, 0.3819], ["N", "2i", 0.2584, 0.0301, 0.9119], ["N", "2i", 0.3042, 0.2124, 0.521], ["N", "2i", 0.2997, 0.7251, 0.1246], ["N", "2i", 0.4342, 0.6136, 0.7778]], "relaxed_in": "r²SCAN", "starting_structure": "a calculated one from the Materials Project"}, "values": {"band_gap_eV": 2.11, "gap_type": "direct", "valence_top_at": "zone-boundary point k = (0.5, 0.5, −0.5)", "conduction_bottom_at": "zone-boundary point k = (0.5, 0.5, −0.5)", "least_direct_gap_eV": 2.11}, "ground_state": {"method": "r²SCAN", "program": "dft", "energy_above_hull_meV_per_atom": 0, "band_gap_eV": 0.89, "magnetic_order": "antiferromagnetic"}, "run_times": {"this_property": ["HSE06 single point with band energies (22 atoms, 36 k-points, bands at 7 k-points, spin-polarised): 3.0 min on 16 vCPUs (AMD EPYC)."]}}